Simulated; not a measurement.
{"material": "amorphous SiO₂/largely crystalline HfO₂ with an oxide layer of 75% Y and 25% Rb", "family": "dipole layers between amorphous silica and largely crystalline hafnia", "design": {"dopant": "Y", "codopant": "Rb", "share": 25}, "added_cations_1e14_per_cm2": {"Rb": 1.81, "Y": 5.44}, "method": "Learned potentials made this structure. NEP89 quenched the two films, and PET-MAD relaxed them, and then, with every mass set to 25 u, melted the middle of the stack at 5000 K, held it at 3200 K for 4.5 ps, cooled it to 1400 K in 9 ps and then to 100 K, and relaxed it. r²SCAN at 500 eV (PAW, Γ point, dipole correction) then relaxed it for up to 12 steps, towards 0.12 eV/Å. Atoms tagged 0 stayed where the potentials put them, and those tagged 2 moved as one body. The undoped stacks' and crystalline oxides' values were calculated beforehand in the DFT code, with the same PAW files. A threshold shift is the vacuum step of a blank, which is the same stack with a layer of HfO₂, less this stack's.", "check_against_measurements": "This method missed its check: for six elements, differences between mean shifts were 0.32 V off, where 0.25 was allowed and predicting no change gives 0.44. That supports a large change's direction, and not its size. The other quantities are unchecked. No measured shift was compared for Rb. Measured with Y alone, in other stacks: −0.14 V for 0.1 nm of its oxide, and −0.22 V for 0.7 nm (Zheng et al., IEEE Transactions on Electron Devices, 2022).", "limits": "There is no silicon channel, gate metal or fixed charge, and the layer was put at the interface by hand. The potentials have no explicit long-range electrostatics. PET-MAD's energies favour large dipoles more than r²SCAN's do, so it probably exaggerates differences between layers. The slab's free faces can set its gap. The melt's height is fixed by an assumed volume for each oxide, which the added thickness mostly repeats.", "note": "This is one small glass. Its step scatters from glass to glass by 0.6 to 1.2 V, depending on the layer, so only the mean of many is a prediction. A state's shares are as the DFT code divides it among the atoms, and another division would give other shares.", "zero_of_the_shifts": "The blank only adds HfO₂ to HfO₂, which should shift nothing, yet its vacuum step lies 0.26 ± 0.05 V from that of the stack with no layer, for an unknown cause. So the zero of these shifts is unsure by about that much, and those from the blank were mostly more negative than the measured ones.", "threshold_shift_of_all_cells_V": {"mean": -1.014, "standard_error": 0.09, "cells": 125, "mean_from_the_stack_with_no_layer": -0.749}, "r2SCAN": {"vacuum_step_hafnia_less_silica_eV": -2.098, "slab_gap_eV": 3.029, "highest_filled_state_shares": {"O": 0.94, "Si": 0.05, "Hf": 0.0, "Y": 0.01, "Rb": 0.01}, "lowest_empty_state_shares": {"O": 0.43, "Si": 0.0, "Hf": 0.57, "Y": 0.0, "Rb": 0.0}, "threshold_shift_V": 0.423, "largest_force_left_eV_per_angstrom": 0.109, "dopants": {"Rb": {"effective_coordination_number": 5.45, "oxygen_bond_angstrom": 2.782, "share_of_its_oxygens_on_Si": 0.58, "share_of_its_oxygens_on_Hf": 0.5}, "Y": {"effective_coordination_number": 5.17, "oxygen_bond_angstrom": 2.235, "share_of_its_oxygens_on_Si": 0.5, "share_of_its_oxygens_on_Hf": 0.5}}, "Si_O_Si_bridges": 43, "oxygens_on_one_Si": 10, "O_O_bonds": 0}, "structure_from_the_learned_potentials": {"cell_angstrom": [10.5, 10.5, 29.0], "elements": "O O O Si O O O Si Si Si O O O O Si O O O O O O O O O O Si Si O O O Si Si O Si O O Si O O O Si Si Si O Si O O Si O O O O O O O O Si O Si O O Si Si O Si O Si Si O Si O O O Hf O O Hf O O Hf O O O Hf O O Hf Hf Hf O O Hf Hf O O O Hf Hf O O O O O O O Hf O Hf Hf Hf O O O O O O O Hf O O Hf O O Hf O Hf O O O Hf Hf O Hf O O O O O O O O Hf Hf O O O Y Rb O O O Y Rb O Y O O O Y Y Y O", "tags": "100111011010110110000010100110101110001000001010011100100010110000110111221221111112122221112211212222122111121212221111221121111111212112222121111111111111111111", "positions_angstrom": [[8.495, 9.729, 11.987], [8.244, 7.063, 5.012], [1.873, 1.411, 6.831], [3.237, 4.139, 12.079], [3.026, 5.78, 12.297], [2.215, 6.253, 10.034], [1.326, 9.439, 7.1], [7.642, 5.718, 11.13], [9.758, 2.515, 9.458], [7.905, 9.722, 8.307], [8.544, 4.42, 11.698], [9.821, 8.393, 6.29], [8.181, 7.107, 11.803], [2.001, 3.152, 12.455], [4.308, 3.884, 6.22], [1.594, 0.563, 11.752], [5.992, 3.119, 9.753], [9.495, 9.501, 8.637], [7.973, 9.884, 5.097], [5.726, 4.216, 5.497], [7.394, 2.097, 5.364], [3.8, 10.243, 7.325], [10.077, 2.332, 12.672], [7.485, 3.846, 7.414], [7.65, 5.834, 9.484], [7.238, 3.66, 5.801], [0.405, 1.994, 6.58], [0.654, 2.559, 10.285], [6.195, 5.434, 11.788], [1.698, 5.361, 7.567], [4.772, 9.519, 13.221], [2.68, 9.256, 7.948], [3.711, 3.793, 10.566], [2.504, 9.772, 11.151], [8.82, 1.412, 10.219], [7.784, 0.582, 7.426], [1.443, 4.853, 6.037], [3.001, 4.612, 5.526], [4.377, 3.862, 13.209], [8.394, 4.509, 5.022], [8.338, 4.94, 8.271], [3.43, 1.327, 7.221], [1.965, 6.646, 8.506], [0.536, 7.417, 8.563], [7.852, 8.419, 12.715], [4.382, 4.26, 7.824], [9.273, 4.028, 9.241], [0.031, 8.687, 7.693], [7.431, 8.528, 7.269], [2.452, 9.718, 9.523], [3.998, 9.817, 11.767], [6.711, 1.064, 11.782], [0.649, 3.451, 5.944], [0.347, 5.81, 5.233], [7.173, 9.89, 9.718], [4.195, 2.248, 6.133], [9.213, 5.822, 5.548], [9.158, 5.789, 7.175], [9.022, 3.569, 13.037], [9.852, 1.128, 5.7], [1.916, 8.341, 11.683], [0.954, 2.098, 11.782], [8.248, 0.815, 5.873], [3.086, 7.684, 7.888], [8.273, 8.459, 5.854], [10.147, 2.132, 7.976], [1.831, 6.719, 11.547], [4.529, 3.291, 9.175], [3.798, 1.894, 8.693], [7.798, 0.32, 10.931], [0.507, 6.274, 12.274], [6.208, 8.575, 12.904], [9.234, 1.022, 21.712], [5.31, 9.859, 22.413], [7.473, 2.732, 19.825], [4.036, 2.716, 23.611], [5.509, 6.179, 22.1], [7.139, 7.411, 18.139], [9.555, 7.906, 21.27], [3.098, 4.63, 19.71], [9.847, 8.202, 17.841], [9.406, 5.934, 19.33], [2.207, 2.646, 19.894], [2.93, 7.742, 23.357], [10.042, 10.044, 19.69], [1.142, 4.392, 21.917], [5.403, 2.646, 22.07], [7.864, 0.979, 23.248], [0.472, 6.388, 21.9], [9.83, 2.09, 18.3], [7.503, 9.676, 19.573], [8.456, 1.086, 19.33], [2.69, 4.395, 23.22], [3.49, 9.696, 23.805], [9.093, 3.932, 21.42], [7.345, 6.698, 20.978], [0.071, 2.59, 22.177], [3.439, 0.857, 19.631], [6.109, 8.127, 22.902], [6.958, 5.967, 23.598], [3.896, 4.299, 21.575], [6.424, 4.365, 21.693], [4.66, 0.835, 18.03], [8.824, 9.5, 23.211], [1.235, 8.337, 22.447], [0.314, 6.274, 17.618], [1.866, 2.921, 16.199], [5.901, 9.695, 18.168], [7.841, 4.77, 19.86], [8.085, 7.601, 22.772], [3.91, 5.862, 15.34], [9.232, 2.649, 23.73], [4.345, 8.374, 17.856], [1.559, 2.725, 23.782], [1.66, 6.15, 23.661], [1.214, 0.733, 22.242], [1.934, 0.799, 18.162], [8.551, 7.963, 19.37], [9.574, 4.468, 14.252], [4.616, 6.093, 19.931], [10.321, 9.829, 21.649], [3.963, 7.769, 21.699], [2.263, 9.533, 19.906], [5.858, 2.696, 18.224], [6.247, 0.036, 23.988], [7.584, 7.52, 16.158], [4.873, 9.594, 20.122], [4.899, 2.437, 20.039], [7.154, 4.412, 18.04], [3.512, 7.868, 19.664], [1.203, 2.666, 18.004], [1.568, 9.345, 16.296], [7.996, 4.293, 23.096], [4.048, 3.916, 18.043], [6.527, 0.918, 21.684], [2.011, 6.36, 20.517], [9.102, 6.063, 16.375], [6.757, 2.732, 23.578], [9.388, 6.025, 23.108], [3.913, 0.92, 21.734], [4.115, 6.007, 23.619], [1.071, 9.446, 18.165], [2.789, 1.115, 23.381], [5.851, 3.051, 16.17], [3.964, 8.298, 13.997], [1.178, 6.493, 15.826], [7.639, 4.286, 15.774], [2.216, 0.75, 14.637], [1.336, 4.705, 18.406], [1.904, 7.518, 18.217], [6.659, 6.124, 15.125], [10.238, 6.497, 14.252], [7.416, 0.672, 14.823], [4.897, 0.334, 14.045], [3.808, 3.826, 15.829], [7.163, 1.04, 17.844], [7.607, 3.094, 13.68], [8.537, 8.119, 14.198], [5.006, 6.35, 13.568], [3.068, 7.758, 16.087], [6.104, 3.078, 11.922], [6.575, 9.185, 16.324]]}, "structure_after_r2SCAN": {"cell_angstrom": [10.5, 10.5, 29.0], "elements": "O O O Si O O O Si Si Si O O O O Si O O O O O O O O O O Si Si O O O Si Si O Si O O Si O O O Si Si Si O Si O O Si O O O O O O O O Si O Si O O Si Si O Si O Si Si O Si O O O Hf O O Hf O O Hf O O O Hf O O Hf Hf Hf O O Hf Hf O O O Hf Hf O O O O O O O Hf O Hf Hf Hf O O O O O O O Hf O O Hf O O Hf O Hf O O O Hf Hf O Hf O O O O O O O O Hf Hf O O O Y Rb O O O Y Rb O Y O O O Y Y Y O", "tags": "100111011010110110000010100110101110001000001010011100100010110000110111221221111112122221112211212222122111121212221111221121111111212112222121111111111111111111", "positions_angstrom": [[8.602, 9.814, 11.888], [8.244, 7.063, 5.012], [1.873, 1.411, 6.831], [3.261, 4.169, 12.036], [3.042, 5.801, 12.273], [2.291, 6.261, 10.009], [1.326, 9.439, 7.1], [7.706, 5.766, 11.074], [9.789, 2.556, 9.441], [7.905, 9.722, 8.307], [8.688, 4.538, 11.612], [9.821, 8.393, 6.29], [8.227, 7.184, 11.69], [2.031, 3.18, 12.402], [4.308, 3.884, 6.22], [1.624, 0.586, 11.722], [6.012, 3.102, 9.718], [9.495, 9.501, 8.637], [7.973, 9.884, 5.097], [5.726, 4.216, 5.497], [7.394, 2.097, 5.364], [3.8, 10.243, 7.325], [10.111, 2.36, 12.596], [7.485, 3.846, 7.414], [7.643, 5.858, 9.438], [7.238, 3.66, 5.801], [0.405, 1.994, 6.58], [0.703, 2.584, 10.236], [6.276, 5.439, 11.739], [1.698, 5.361, 7.567], [4.883, 9.632, 13.087], [2.68, 9.256, 7.948], [3.752, 3.819, 10.538], [2.548, 9.813, 11.117], [8.823, 1.49, 10.198], [7.784, 0.582, 7.426], [1.443, 4.853, 6.037], [3.001, 4.612, 5.526], [4.404, 3.894, 13.159], [8.394, 4.509, 5.022], [8.338, 4.94, 8.271], [3.43, 1.327, 7.221], [1.965, 6.646, 8.506], [0.536, 7.417, 8.563], [7.935, 8.507, 12.584], [4.382, 4.26, 7.824], [9.32, 4.068, 9.217], [0.031, 8.687, 7.693], [7.431, 8.528, 7.269], [2.434, 9.736, 9.505], [4.063, 9.934, 11.663], [6.725, 1.079, 11.752], [0.649, 3.451, 5.944], [0.347, 5.81, 5.233], [7.168, 9.923, 9.708], [4.195, 2.248, 6.133], [9.213, 5.822, 5.548], [9.158, 5.789, 7.175], [9.105, 3.642, 12.921], [9.852, 1.128, 5.7], [2.018, 8.366, 11.677], [0.992, 2.116, 11.73], [8.248, 0.815, 5.873], [3.086, 7.684, 7.888], [8.273, 8.459, 5.854], [10.147, 2.132, 7.976], [1.884, 6.752, 11.496], [4.547, 3.284, 9.152], [3.798, 1.894, 8.693], [7.822, 0.38, 10.879], [0.512, 6.312, 12.112], [6.3, 8.684, 12.753], [9.383, 1.173, 21.422], [5.46, 10.01, 22.122], [7.602, 2.87, 19.551], [4.186, 2.867, 23.32], [5.659, 6.33, 21.81], [7.235, 7.519, 17.912], [9.702, 8.067, 20.977], [3.237, 4.751, 19.434], [9.966, 8.333, 17.615], [9.541, 6.051, 19.076], [2.319, 2.762, 19.646], [3.079, 7.893, 23.066], [10.206, 10.251, 19.408], [1.291, 4.543, 21.627], [5.553, 2.797, 21.78], [8.013, 1.13, 22.958], [0.621, 6.54, 21.61], [9.941, 2.253, 18.02], [7.662, 9.813, 19.306], [8.591, 1.228, 19.067], [2.839, 4.546, 22.929], [3.64, 9.848, 23.515], [9.234, 4.076, 21.134], [7.492, 6.851, 20.696], [0.22, 2.741, 21.886], [3.561, 0.999, 19.347], [6.258, 8.279, 22.611], [7.108, 6.118, 23.307], [4.045, 4.45, 21.284], [6.573, 4.516, 21.403], [4.789, 0.965, 17.749], [8.973, 9.652, 22.92], [1.384, 8.488, 22.157], [0.448, 6.408, 17.399], [1.932, 3.103, 15.946], [6.037, 9.834, 17.908], [7.958, 4.908, 19.587], [8.234, 7.752, 22.481], [4.04, 5.992, 15.184], [9.382, 2.8, 23.439], [4.454, 8.54, 17.578], [1.708, 2.876, 23.492], [1.809, 6.302, 23.371], [1.363, 0.884, 21.951], [2.076, 0.947, 17.856], [8.653, 8.076, 19.111], [9.683, 4.514, 14.141], [4.755, 6.226, 19.619], [10.47, 9.98, 21.358], [4.112, 7.92, 21.408], [2.403, 9.688, 19.63], [5.984, 2.811, 17.947], [6.396, 0.187, 23.697], [7.684, 7.62, 15.935], [5.019, 9.731, 19.844], [5.022, 2.584, 19.756], [7.267, 4.549, 17.779], [3.645, 8.007, 19.384], [1.316, 2.806, 17.748], [1.604, 9.439, 16.025], [8.145, 4.444, 22.805], [4.151, 4.004, 17.784], [6.676, 1.069, 21.393], [2.16, 6.52, 20.248], [9.217, 6.194, 16.172], [6.906, 2.883, 23.288], [9.538, 6.176, 22.817], [4.062, 1.071, 21.444], [4.264, 6.158, 23.329], [1.183, 9.595, 17.9], [2.938, 1.267, 23.09], [5.955, 3.174, 15.925], [4.062, 8.399, 13.821], [1.301, 6.571, 15.606], [7.752, 4.394, 15.567], [2.402, 0.889, 14.531], [1.472, 4.84, 18.178], [2.02, 7.668, 17.969], [6.781, 6.227, 14.888], [10.318, 6.566, 14.1], [7.603, 0.766, 14.621], [5.018, 0.422, 13.946], [3.901, 3.947, 15.581], [7.3, 1.163, 17.582], [7.672, 3.196, 13.53], [8.649, 8.228, 14.048], [5.093, 6.457, 13.406], [3.153, 7.88, 15.853], [6.101, 3.083, 11.875], [6.714, 9.299, 16.082]]}, "run_times": ["melt and quench of 2 cells with the learned potential PET-MAD, 64 runs (162 atoms): 2,376 to 4,956 s each on 4 vCPUs (AMD EPYC, Intel Xeon).", "r²SCAN relaxation, 126 runs (162 atoms): 130 to 880 s each on 16 vCPUs (AMD EPYC, Intel Xeon).", "HSE06 single point, 4 runs (162 atoms): 788 to 1,684 s each on 16 vCPUs (Intel Xeon)."]}